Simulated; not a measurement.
{"formula": "CaIr4B4", "space_group": "P4_2/n", "property": "plasma frequency and Fermi velocity", "method": {"name": "r²SCAN", "program": "The DFT code and BoltzTraP2 26.3.1", "known_error": "In our tests on 28 metals, its plasma frequencies missed the measured ones by 13% in the median and were mostly too high, most of all in the magnets Fe and FeSn, at 1.7 and 2.6 times the measured."}, "notes": ["BoltzTraP2 interpolated the bands from 324 irreducible k-points. The sums over the Fermi surface are at 300 K, without spin–orbit coupling. The plasma frequency is Drude's, unscreened. All electrons are taken to have one mean free path λ, which isn't calculated. Correlations that make electrons heavier are left out."], "structure": {"origin_choice": 2, "cell": {"a": 7.592, "c": 3.968}, "sites": [["Ca", "2a", 0.25, 0.25, 0.25], ["Ir", "8g", 0.0957, 0.6381, 0.1412], ["B", "8g", 0.0282, 0.9069, 0.1408]], "relaxed_in": "r²SCAN", "starting_structure": "a calculated one from the Alexandria database"}, "values": {"plasma_frequency_eV": 3.06, "rms_fermi_velocity_1e5_m_per_s": 2.88, "resistivity_times_mean_free_path_1e-16_ohm_m2": 17.9, "lowest_plasma_frequency_eV": 1.74, "highest_plasma_frequency_eV": 4.7, "resistivity_times_mean_free_path_along_best_axis_1e-16_ohm_m2": 8.45, "resistivity_times_mean_free_path_along_worst_axis_1e-16_ohm_m2": 40.5}, "ground_state": {"method": "r²SCAN", "program": "dft", "energy_above_hull_meV_per_atom": 0, "magnetic_order": "none"}, "notes_on_the_results": {"notes": ["The plasma frequency is 1.74 eV in the ab plane and 4.70 along c, with a root mean square of 3.06. On their own k-mesh, these sums have 0.55 states per eV and atom at the Fermi level.", "The resistivity times λ is 40.5 × 10⁻¹⁶ Ω m² in the ab plane and 8.45 along c, with a harmonic mean of 17.9."]}, "run_times": {"this_property": ["r²SCAN single point with band energies, 5 runs (18 atoms, 192 k-points): from 12 s (bands at 130 k-points) to 22 s (bands at 320 k-points) on 16 vCPUs (AMD EPYC), summing to 83 s.", "BoltzTraP2, band interpolation and Boltzmann transport, 3 runs (18 atoms, 5 bands): from 2 s (50 irreducible k-points) to 4 s (324 irreducible k-points) on 4 vCPUs (AMD EPYC), summing to 8 s.", "Together these used 23 vCPU-minutes."]}}